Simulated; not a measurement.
{"formula": "Zn2SeS", "space_group": "P3m1", "property": "band gap", "method": {"name": "HSE06, without phonons or spin–orbit coupling, but for the values that name the coupling", "program": "dft", "known_error": "In our tests on 150 semiconductors to which it gave 1 to 4 eV, HSE06 missed the measured gap by 0.3 eV on average, and was up to about 1 eV too narrow in ionic ones."}, "notes": ["The change that spin–orbit coupling makes to the gap is from HSE06 made self-consistent with it.", "In our tests on 16 gaps under 4 eV, HSE06 with the coupling was 0.2 eV narrower than measured on average, and it can be 1 eV narrower in an ionic crystal."], "caution": "The crystal's structure or ground state is in some doubt; see the notes after the results.", "structure": {"cell": {"a": 3.903, "c": 6.411}, "sites": [["Zn", "1a", 0, 0, 0], ["Zn", "1b", "1/3", "2/3", 0.4775], ["Se", "1a", 0, 0, 0.6166], ["S", "1b", "1/3", "2/3", 0.1136]], "relaxed_in": "r²SCAN", "starting_structure": "a calculated one from the Open Quantum Materials Database"}, "values": {"band_gap_eV": 2.66, "gap_type": "direct", "valence_top_at": "Γ", "conduction_bottom_at": "Γ", "least_direct_gap_eV": 2.66, "band_gap_with_spin_orbit_eV": 2.54, "least_direct_gap_with_spin_orbit_eV": 2.54}, "ground_state": {"method": "r²SCAN", "program": "dft", "energy_above_hull_meV_per_atom": 16, "band_gap_eV": 2.08, "magnetic_order": "none"}, "notes_on_the_results": {"notes": ["The remaining notes are on the crystal's structure and ground state.", "Another structure of this formula, one from the Materials Project in space group P-4m2, lies 6 meV per atom below the crystal."]}, "run_times": {"this_property": ["HSE06 single point (4 atoms, 144 k-points): 8 s on 16 vCPUs (AMD EPYC).", "r²SCAN+SOC single point with band energies (4 atoms, 75 k-points, with a search for the band edges over many further k-points): 9 s on 4 vCPUs (AMD EPYC).", "HSE06+SOC single point (4 atoms, 144 k-points): 27 s on 16 vCPUs (AMD EPYC).", "Together these used 9.9 vCPU-minutes."]}}